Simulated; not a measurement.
{"formula": "CrTa2SeS5", "space_group": "Cm", "property": "orbital make-up of the electronic states", "method": {"name": "r²SCAN+rVV10, with Löwdin's projections of the states", "program": "our DFT code", "known_error": "In our tests on 61 crystals, our DFT code and VASP agreed within 0.05 eV on a centre and 1 point on a share nine times in ten, but another choice of orbitals often changes a share by 10 to 60% of itself, and typically moves a centre by 0.1 eV, or by 0.3 for an early metal's d and 0.7 for a metal's p."}, "notes": ["Our DFT code projects the states on free atoms' orbitals, made orthogonal by Löwdin's method, and our own script averages over energy, so counts and shares are approximate.", "A shell's centre is the mean energy of the middle 80% of its filled states, over all its element's atoms, and its marks are the means around their 10% and 90% points. Its count includes its share of the bonds, so a formally empty shell has one too.", "Energies are from the Fermi level, and states are counted down to −17 eV. A shell may have gaps between its marks, so its centre is a mean and needn't be a level. Weight in a distant band can pull a mark far out, and the centre too.", "Densities of states are of both spins, and are converged to about 5%, except beside narrow peaks and in dips. Those at the Fermi level are averaged over about 0.1 eV, so beside a steep edge they take in its tail.", "The rest of the states lies in shells that aren't named, such as most elements' outer s, or in no orbital, as between the atoms. Most metals' empty p shells aren't projected on, so their neighbours' counts and shares take in part of that weight.", "These states are calculated without spin–orbit coupling, which would split Se 4p and Ta 5d.", "The remaining notes are on the crystal's structure and ground state.", "Without a U, r²SCAN+rVV10 can turn an insulating sulfide or selenide with moments into a metal, as r²SCAN did GaV₄S₈ in our tests, though most such metals had no gap in HSE06 either.", "r²SCAN+rVV10 can give a metal moments that are too large, or that the real one lacks, and can choose the wrong order."], "caution": "The crystal's structure or ground state is in some doubt; see the notes after the results.", "structure": {"cell": {"a": 5.733, "b": 9.892, "c": 6.466, "beta": 106.59}, "sites": [["Cr", "2a", 0, 0, 0], ["Ta", "4b", 0.0068, 0.3314, -0.0002], ["Se", "2a", 0.2432, 0, 0.7288], ["S", "2a", 0.4066, 0, 0.2376], ["S", "4b", 0.2625, 0.3369, 0.7543], ["S", "4b", 0.4198, 0.3364, 0.2457]], "relaxed_in": "r²SCAN+rVV10", "starting_structure": "a calculated one, made by putting other elements into a structure from the Materials Project or the Crystallography Open Database and relaxing it with the learned potential PET-OMat"}, "values": {"filled_shells": {"Cr 3d": {"electrons_per_atom": 4.9, "centre_eV": -2.58, "lower_mark_eV": -6.1, "upper_mark_eV": -0.8}, "Ta 5d": {"electrons_per_atom": 3.8, "centre_eV": null, "lower_mark_eV": null, "upper_mark_eV": -0.8}, "Se 4p": {"electrons_per_atom": 4.3, "centre_eV": -3.08, "lower_mark_eV": -5.6, "upper_mark_eV": -1.3}, "S 3p": {"electrons_per_atom": 4.4, "centre_eV": -3.52, "lower_mark_eV": -5.7, "upper_mark_eV": -1.5}}, "states_at_the_fermi_level_per_eV_per_atom": 0.39, "mean_states_per_eV_per_atom_in_ranges_from_the_fermi_level": {"−1.5 to 0 eV": 0.37, "−0.3 to 0 eV": 0.34, "0 to 0.3 eV": 0.36, "0 to 1.5 eV": 0.35}, "shares_at_the_fermi_level_percent": {"Ta 5d": 54, "Cr 3d": 22, "S 3p": 15, "Se 4p": 3, "the rest": 6}, "states_at_the_fermi_level_per_eV_per_atom_of_its_element": {"Cr 3d": 0.77, "Ta 5d": 0.94, "Se 4p": 0.11, "S 3p": 0.1}}, "ground_state": {"method": "r²SCAN+rVV10", "program": "our DFT code", "energy_above_hull_meV_per_atom": 72, "magnetic_order": "ferromagnetic", "kind_of_order_is_decided_in_this_method": false}, "notes_on_the_results": {"notes": ["Part of Ta 5d lies far down, among the s bands, which pull its lower mark down to −10.3 eV, and can pull its centre too, which comes out at −3.86 eV, so neither is given as a value.", "Within 1.5 eV of the Fermi level the density of states, per eV and atom and averaged over about 0.1 eV, is highest (0.73) at the lower end of that range. Within 1.5 eV of the Fermi level it is lowest (0.018) at −0.45 eV.", "The remaining notes are on the crystal's structure and ground state.", "The magnetic order is undecided, since the lowest states are too close to rank with confidence."]}, "run_times": {"this_property": ["Our DFT code, r²SCAN+rVV10 single point with density of states (9 atoms, 384 k-points, 2,156-point k-mesh for the density of states, spin-polarised): 2.5 min on 16 vCPUs (AMD EPYC)."]}}